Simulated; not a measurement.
{"step": "CH3* → CH2* + H*", "face": "θ-CuAl₂(101)", "about": "Part of a network of reactions for the thermal atomic layer deposition of CuAl2 on itself. The slab was cut from the crystal at rev-vdW-DF2's lattice (a = 6.044, c = 4.870 Å), and is 6.3 Å thick, with its lowest 42% of atoms held and Al and Cu outermost. In rev-vdW-DF2 its surface energy is 20% above that of the lowest face that was tried, (001), at chemical potentials midway between those of the film's equilibria with its two neighbouring solids. In rev-vdW-DF2's tests of this slab with Cl, CO and an adatom, a finer k-mesh than the energies' moved an energy of adsorption by up to 0.03 eV (2.5%), a wider cell (where the site was the same) by 0.01 eV (1.1%), and more held layers by 0.11 eV (10.4%), where the percentages are of those energies' mean size. By rev-vdW-DF2's static energies this ending would take up more Al even at the film's Al-poor limit, so a lone fragment here binds to a face that would probably be partly covered. The film is taken to be this form of the crystal, though it may grow in another, or be amorphous.", "method": "Plane-wave PAW DFT in our DFT code. rev-vdW-DF2 made the structures and vibrations, from starts that learned potentials proposed, and r²SCAN+rVV10, optB88-vdW and RPBE are single points on those structures. optB88-vdW is close kin to rev-vdW-DF2, so their agreement shows little, and RPBE has no dispersion, so it binds large fragments too weakly. A star marks what is adsorbed. Each fragment is alone in its cell on a clean face, where a film that grows is crowded and rough. Energies are electronic, with no zero-point energy unless they say so. The slab is Al48Cu24, with its lowest 30 atoms held, in a cell of 1.41 nm² by 22.5 Å, with a dipole correction. Its k-mesh is 2×2 shifted for structures and 3×3 shifted for energies, which are extrapolated from a Gaussian smearing of 0.2 eV. Each energy had a search for lower electronic states. rev-vdW-DF2's also tested for a magnet, and the other methods have spin only where it found one. Wavenumbers are with the slab held still, so by the reduced mass the stretch of a bond to one of its atoms is too low, by up to about half where that atom is much the lighter. Reactants and products are each at their lowest found, and apart, from runs that aren't among those timed here. Atoms count as bonded within 1.22 times the sum of their covalent radii plus 0.1 Å, and hollows of different stacking aren't told apart.", "search": "The learned potential PET-MAD began 18 scans and 40 guesses with the bonds half made, and refined the lowest, which it also tried at 24 other places. Another learned potential climbed from 32 copies of the lowest tops. DFT tried 2 of the lowest paths, and a lower one may exist. Moves between sites and conformers are taken to be faster than the step. One calculator jumped between all these structures, which is the likely cause of any warning on its trajectory's energy.", "known_errors": ["Against 15 barriers of small molecules on Ru, Rh, Ir and NiAl, derived from measurements (three are those of functionals that match molecular beams, one of them RPBE), the mean absolute error was 0.41 eV (46% of the mean size) in rev-vdW-DF2, 0.50 (55%) in r²SCAN+rVV10, 0.35 (39%) in optB88-vdW and 0.16 (18%) in RPBE. On average rev-vdW-DF2 put the 7 from the gas 0.56 eV (77%) too low, the 5 splittings on the surface 0.29 eV (31%) too low and the 3 recombinations 0.28 eV (22%) too high. In rev-vdW-DF2, 29 differences between them of over 0.2 eV (0.87 on average) were 58% off, and 86% had the right sign. So rev-vdW-DF2 missed our pass mark (0.2 eV and 25%, with differences under 50% off and 85% right in sign). RPBE met it. Trends between faces are barely tested. No measured case had a halogen, a precursor or a large ligand, or was on Mo or a silicide.", "A random 162 steps were searched again on PET-MAD alone, about three times as hard and from another seed. In rev-vdW-DF2 its top was over 0.1 eV lower (about 14% of a typical barrier) in 24, and that much higher in 11. Only 10 of the lower ones were converged saddles that lead to the products, and those were at most 0.5 eV lower.", "As a test of the program alone, VASP made r²SCAN+rVV10 single points on the same structures for 1099 steps of smaller fragments without spin. Its barriers differed from our DFT code's by a mean 0.004 eV (0.6% of their mean size), and by at most 0.03."], "outcome": "The top is a saddle that was converged on DFT's forces, with a negative curvature along its mode. DFT relaxations from its two sides gave the structures before and after it. Those could stop at 0.05 eV/Å, so either may be a shelf and no true minimum.", "top_above_the_reactants_eV": {"rev-vdW-DF2": 1.35, "r²SCAN+rVV10": 1.33, "optB88-vdW": 1.42, "RPBE": 1.47, "range": "0.14 eV, 10% of their mean size (0.09 eV without RPBE)"}, "reaction_energy_eV": {"rev-vdW-DF2": 0.57, "r²SCAN+rVV10": 0.5, "optB88-vdW": 0.6, "RPBE": 0.72, "range": "0.22 eV, 37% of their mean size (0.10 eV without RPBE)", "signs": "agree"}, "rates": {"about": "By transition-state theory, at kT/h over the highest in free energy of the top and the two sides, with no tunnelling, diffusion or count of equivalent paths. Where two fragments meet, a constant is per site, and is to be multiplied by both coverages. The adsorbate's atoms vibrate harmonically on a rigid slab, with imaginary modes and those under 50 cm⁻¹ raised to that, which understates the entropy of what is loosely bound.", "°C": [200, 300, 400], "forward": {"rev-vdW-DF2_zero_point_change_to_the_top_eV": -0.14, "rev-vdW-DF2_prefactor_over_the_top_at_300_°C_per_s": "1.2e+12", "log10_rate_constant_per_s": {"rev-vdW-DF2": [-0.9, 1.4, 3.0], "r²SCAN+rVV10": [-0.6, 1.6, 3.2], "optB88-vdW": [-1.6, 0.8, 2.5], "RPBE": [-2.1, 0.4, 2.2], "range": [1.5, 1.2, 1.0], "range_without_RPBE": [1.0, 0.8, 0.7]}}, "backward": {"rev-vdW-DF2_zero_point_change_to_the_top_eV": -0.01, "rev-vdW-DF2_prefactor_over_the_top_at_300_°C_per_s": "1.5e+13", "log10_rate_constant_per_s": {"rev-vdW-DF2": [4.9, 6.4, 7.4], "r²SCAN+rVV10": [4.4, 6.0, 7.1], "optB88-vdW": [4.5, 6.0, 7.1], "RPBE": [5.2, 6.7, 7.7], "range": [0.8, 0.7, 0.6], "range_without_RPBE": [0.5, 0.4, 0.3]}}}, "in_rev-vdW-DF2": {"apart": {"CH3*": "C to 1 Al", "CH2*": "C to 2 Al and 1 Cu", "H*": "H to 1 Al and 1 Cu"}, "along_the_path": {"before": {"eV_against_the_top_on_the_structures_mesh": -1.34, "parting_C1–H2_Å": 1.11, "bonded": "C to 1 Al"}, "top": {"eV_against_the_top_on_the_structures_mesh": 0.0, "parting_C1–H2_Å": 1.92, "bonded": "C to 1 Al and 1 Cu; H to 1 Cu"}, "after": {"eV_against_the_top_on_the_structures_mesh": -0.21, "parting_C1–H2_Å": 2.65, "bonded": "C to 1 Al and 1 Cu; H to 1 Al and 1 Cu"}}, "at_the_top": {"bonds_to_the_slab_Å": {"C1–Al(s)": [1.96], "C1–Cu(s)": [2.08], "H2–Cu(s)": [1.54]}, "own_bonds_Å": {"C1–H3": 1.1, "C1–H4": 1.1}, "bader_charge_e": -1.05, "bader_charges_e": {"C1": -0.89, "H2": -0.22, "H3": 0.02, "H4": 0.03}, "work_function_eV": {"clean": 4.6, "with_it": 4.52}, "d_band_centre_of_the_bonded_atoms_when_clean_eV": -3.3, "largest_move_of_a_slab_atom_Å": 0.2, "wavenumbers_cm-1": "881i 107 349 400 509 569 769 837 1320 1659 2977 3047", "structure_Å": "C1 0.00 0.00 1.40; H2 1.18 -1.49 1.11; H3 0.82 0.51 1.91; H4 -0.61 -0.56 2.12; Cu(s) 0.56 -1.13 -0.26; Al(s) -0.91 1.04 0.01"}}, "run_times": ["a search for a fragment's poses with the learned potential PET-MAD (76 atoms): 119 s on 16 vCPUs (AMD EPYC).", "a search for a step's saddles with the learned potential PET-MAD (76 atoms): 680 s on 16 vCPUs (AMD EPYC).", "rev-vdW-DF2 search for a saddle and its ends in our DFT code, with the learned potential PET-MAD choosing the steps (76 atoms): 326 s on 16 vCPUs (AMD EPYC).", "rev-vdW-DF2 relaxation of a slab in our DFT code (72 atoms): 53 s on 16 vCPUs (Intel Xeon).", "rev-vdW-DF2 single point on a slab in our DFT code, with a search for lower electronic states, 3 runs (72 to 76 atoms): 18 to 276 s each on 16 vCPUs (AMD EPYC, Intel Xeon).", "r²SCAN+rVV10 single point on a slab in our DFT code, with a search for lower electronic states, 2 runs (72 to 76 atoms): 152 to 356 s each on 16 vCPUs (Intel Xeon).", "optB88-vdW single point on a slab in our DFT code, with a search for lower electronic states, 2 runs (72 to 76 atoms): 28 to 83 s each on 16 vCPUs (AMD EPYC, Intel Xeon).", "RPBE single point on a slab in our DFT code, with a search for lower electronic states, 2 runs (72 to 76 atoms): 21 to 37 s each on 16 vCPUs (AMD EPYC).", "searches for saddles and their ends with a learned potential, and not DFT (76 atoms): 13 s on one shared H100.", "rev-vdW-DF2 force constants of an adsorbate by finite differences in our DFT code (76 atoms): 245 s on 16 vCPUs (AMD EPYC)."]}